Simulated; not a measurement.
{"formula": "Ru2Ge3", "space_group": "Pbcn", "property": "point defect", "of": {"defect": "Ga on Ge's site", "site": ["Ge", "8d", 0.1749, 0.0666, 0.5878]}, "method": {"name": "r²SCAN supercell at one k-point, searched from several starting structures in PBEsol, corrected for its size, and set against HSE06's band edges, with the energies of the states that are stable or nearly so from a larger supercell of 160 atoms", "program": "VASP 6.6.1, with our DFT code for the band edges and the permittivity, and pydefect 0.10.1 for the correction", "known_error": "Twenty-four acceptors' levels were 0.26 eV from measured ones on average, and mostly too deep; formation energies were 0.5 eV off for Schottky and Frenkel pairs, nearly all in halides, and a like calculation of neutral oxygen vacancies was 0.8 eV off; those tests had no larger supercell, with which 21 acceptors' error fell from 0.22 to 0.16 eV."}, "notes": ["This method can miss carriers that trap themselves on low-spin Co in its oxides, so it may miss one on Ru here, and a shallow level may in truth be deep.", "Only the nearest neighbours are listed, so longer bonds may be left out. An element's sites are numbered in the order in which the structure lists them.", "The remaining notes are on the crystal's structure and ground state.", "In an intermetallic compound, boride, carbide or silicide of a transition metal, the gap in r²SCAN can be too wide as well as too narrow."], "structure": {"cell": {"a": 11.462, "b": 9.248, "c": 5.726}, "sites": [["Ru", "4c", 0, 0.0434, 0.25], ["Ru", "4c", 0, 0.5741, 0.25], ["Ru", "8d", 0.2462, 0.1877, 0.2414], ["Ge", "8d", 0.074, 0.2158, 0.9591], ["Ge", "8d", 0.1344, 0.3989, 0.4025], ["Ge", "8d", 0.1749, 0.0666, 0.5878]], "relaxed_in": "r²SCAN", "starting_structure": "a calculated one from the Materials Project"}, "values": {"host_band_gap_eV": 0.87, "stable_charges": [0, -1], "transition_levels": [{"charges": "0/-1", "above_valence_band_eV": 0.0, "below_conduction_band_eV": 0.87, "kind": "shallow acceptor"}], "formation_energy_with_fermi_level_at_valence_band_top_eV": {"0": 0.17, "-1": 0.17}, "formation_energy_with_fermi_level_in_mid_gap_eV": -0.26, "growth_for_these_energies": {"favours_the_defect": "most", "chemical_potentials_from_elements_at_0_K_eV": {"Ga": -0.65, "Ge": -0.53}, "in_equilibrium_with": ["solid RuGa₂ from the Materials Project", "solid Ru₃Ga₂Ge (structure by analogy)"]}}, "ground_state": {"method": "r²SCAN", "program": "our DFT code", "energy_above_hull_meV_per_atom": 0, "magnetic_order": "none"}, "notes_on_the_results": {"notes": ["Charges from +1 to −1 were calculated, in a supercell of 80 atoms whose images lie 10.9 Å apart. There, at one mean-value k-point, away from Γ, VASP relaxed 50 defect structures with PBEsol, and then, with r²SCAN, the best at each charge that the defect held. A relaxation stops, often at its first step in the second functional, once it is predicted to gain under 4 meV more in the first or 8 meV in the second, and that gain is counted. One that runs out of steps may have up to 50 meV left. The size correction (after Kumagai and Oba) uses a static permittivity of 57 to 106 by axis, from our DFT code's perturbation theory with r²SCAN. That functional gives this crystal a direct gap of only 0.53 eV, so the permittivity is a rough one, from a coarse k-mesh that avoids the points of high symmetry. Each of three sites of Ge had its own search through the charges. The numbers here are for the site Ge3, on which the defect costs least in r²SCAN, to within 0.05 eV, at a charge of −1.", "Aligned by the mean electrostatic potential, HSE06's valence-band top lies 0.12 eV below r²SCAN's, and its conduction-band bottom 0.21 eV above r²SCAN's, whose gap is 0.54 eV with the supercell's settings. Unless it is said below, a deep level stays put while those edges move, so its depth changes by that edge's shift.", "With r²SCAN, VASP also relaxed the states that are stable or nearly so in a larger supercell, of 160 atoms whose images lie 14.7 Å apart, and corrected them likewise. That changed their energies by −0.01 eV at −1. The results include those changes, while the structures and any other state's energy are the first cell's. Counting from the valence-band top, the first cell alone gave (0/−1) shallow, under 0.01 eV from the valence-band top by a hydrogen-like model.", "The level (0/−1) is shallow: no deeper state of its hole was found by a search that began in PBEsol, and a hydrogen-like model with a calculated band mass of 0.26 free-electron masses binds it by under 0.01 eV.", "At a charge of −1, it has 5 Ru at 2.44 to 2.80 Å and 4 Ge at 2.74 to 2.93 Å, where Ge had 5 Ru at 2.42 to 2.79 Å and 4 Ge at 2.79 to 2.95 Å.", "The levels on the other sites are only for information, and are from r²SCAN's energies in the first supercell, counted from HSE06's valence-band top. On Ge2 it costs 0.11 eV more in mid-gap, and has (0/−1) shallow, under 0.01 eV from the valence-band top by a hydrogen-like model. On Ge1 it costs 0.12 eV more in mid-gap, and has (0/−1) shallow, under 0.01 eV from the valence-band top by a hydrogen-like model.", "With the Fermi level less than 0.70 eV below the conduction-band bottom its energy is below zero, so it would form until it had pushed the Fermi level back."]}, "run_times": {"this_property": ["Our DFT code, r²SCAN single point (40 atoms, 16 k-points): 32 s on 4 vCPUs (AMD EPYC).", "Our DFT code, HSE06 single point with band energies (40 atoms, 16 k-points, bands at 4 k-points): 6.2 min on 32 vCPUs (AMD EPYC).", "Our DFT code, r²SCAN single point with band energies (40 atoms, 32 k-points, bands at 4 k-points): 18 s on 16 vCPUs (AMD EPYC).", "Our DFT code, r²SCAN DFPT permittivity and Born charges with their ground state (40 atoms, 16 k-points): 25 min on 16 vCPUs (AMD EPYC).", "Our DFT code, r²SCAN DFPT Γ-point phonons with their ground state (40 atoms, 16 k-points): 6.5 h on 16 vCPUs (AMD EPYC).", "pydefect, finite-size charge corrections, 48 runs: 2 to 3 s each on 4 vCPUs, summing to 1.8 min.", "Its runs, timed or not, include those on the perfect crystal, and any on an element, but not those behind its hull of competing phases."]}}